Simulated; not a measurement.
{"formula": "SrAgInF6", "space_group": "P4_2nm", "property": "relaxed structure and formation energy", "method": {"name": "r²SCAN", "program": "dft", "known_error": "On oxides and halides in our tests, it missed measured formation enthalpies by 0.07 eV per atom and volumes by 1% on average. Its competing phases and elements may have used any of our builds. Put on one zero, their energies agreed within 0.13 meV per atom in nine of ten, but about one magnetic run in fifty ended in another state."}, "notes": ["The hull is built from a list of measured and predicted phases of these elements, in the same method. Most of those were relaxed by a learned potential and then loosely by DFT, which in a few left the potential's cell as it was.", "In our tests the cohesive energies of 22 transition metals missed by 0.4 eV per atom on average, and a compound carries its elements' errors in proportion.", "A label such as F1 counts that element's sites, in the structure's order.", "Our list of phases has no other structure of this formula, so none was compared.", "r²SCAN puts Cu's and Ag's filled d levels too high, so such a compound's gap is typically 1 to 2 eV too narrow, and can close."], "caution": "Some of these results are doubtful; see the notes after them.", "structure": {"cell": {"a": 5.316, "c": 10.843}, "sites": [["Ag", "2a", 0, 0, 0], ["Sr", "2a", 0, 0, 0.3296], ["In", "2a", 0, 0, 0.6644], ["F", "4c", 0.1816, 0.1816, 0.518], ["F", "4c", 0.1846, 0.1846, 0.8078], ["F", "4c", 0.2235, 0.2235, 0.1696]], "relaxed_in": "r²SCAN", "before_relaxation": {"source": "a calculated one from the Alexandria database", "space_group": "P4_2nm", "cell": {"a": 5.392, "c": 11.012}, "sites": [["Ag", "2a", 0, 0, 0], ["Sr", "2a", 0, 0, 0.3292], ["In", "2a", 0, 0, 0.6644], ["F", "4c", 0.1809, 0.1809, 0.5169], ["F", "4c", 0.186, 0.186, 0.8069], ["F", "4c", 0.2236, 0.2236, 0.171]]}}, "values": {"formation_energy_eV_per_atom": -2.884, "energy_above_hull_meV_per_atom": 66, "cohesive_energy_eV_per_atom": 4.25, "band_gap_eV": 2.62, "gap_is_direct": false, "least_direct_gap_eV": 2.75, "density_g_per_cm3": 4.6, "volume_Å3_per_atom": 17.02, "magnetic_order": "none", "dimensions_of_bonding": 3, "is_polar": true, "nearest_neighbours_Å": {"In–F": 2.08, "Sr–F": 2.38, "Ag–F": 2.4}, "neighbours": {"Ag": "6 F (2 at 2.40, 2 at 2.49 and 2 at 2.50 Å) [AgF₆ octahedron, angles 67 to 104°]", "Sr": "6 F (2 at 2.38, 2 at 2.42 and 2 at 2.46 Å) [SrF₆ octahedron, angles 67 to 102°]", "In": "6 F (4 at 2.08 and 2 at 2.09 Å) [InF₆ octahedron, angles 81 to 98°]", "F1": "1 In at 2.09 Å, 1 Ag at 2.40 Å and 1 Sr at 2.46 Å", "F2": "1 In at 2.08 Å, 1 Sr at 2.38 Å and 1 Ag at 2.50 Å", "F3": "1 In at 2.08 Å, 1 Sr at 2.42 Å and 1 Ag at 2.49 Å"}, "shortest_distances_of_other_pairs_Å": {"Ag–Sr": 3.57, "Sr–In": 3.63, "Ag–In": 3.64}, "lowest_mixture_of_other_formulas": [{"formula": "Sr2InF7", "space_group": "P2_1/c", "share_of_atoms": 0.556, "formation_energy_eV_per_atom": -3.703, "structure_is_from": "the Materials Project"}, {"formula": "Ag2InF5", "space_group": "Pnma", "share_of_atoms": 0.444, "formation_energy_eV_per_atom": -2.009, "structure_is_from": "Alexandria"}], "energy_above_that_mixture_meV_per_atom": 66}, "notes_on_the_results": {"notes": ["A learned potential took the relaxation's first steps, and DFT finished it. Its relaxation looked for no distortion of lower symmetry, except any that an order of spins or orbitals brings. A separate calculation of its harmonic phonons, in the same method, gave an imaginary mode. That may mean that the crystal would distort at 0 K. These values are for the structure as given.", "Through its 6 F, Ag shares edges with 1 Sr and 1 In, and corners with 4 Sr and 4 In. Through its 6 F, Sr shares edges with 1 Ag and 1 In, and corners with 4 Ag and 4 In. Through its 6 F, In shares edges with 1 Ag and 1 Sr, and corners with 4 Ag and 4 Sr.", "The formation energy is relative to fcc Ag, fcc Sr (ferromagnetic in r²SCAN, unlike the real metal; the moments lower that metal by about 8 meV per Sr atom), tetragonal In and F₂ molecules.", "No moments survive from a start with parallel spins.", "The band gap is indirect, from X to Γ. The least direct gap lies at Γ."]}, "run_times": {"relaxation_and_ground_state": ["The learned potential PET-MAD, first guess at the structure, which DFT may not use (18 atoms): 13 s on 4 vCPUs (AMD EPYC).", "r²SCAN single point, 2 runs (18 atoms): 17 s (36 k-points, spin-polarised) and 22 s (128 k-points) on 4 vCPUs (AMD EPYC).", "r²SCAN relaxation (18 atoms, 36 k-points, 4 steps): 20 s on 4 vCPUs (AMD EPYC).", "r²SCAN single point with band energies (18 atoms, 36 k-points, bands at 43 k-points): 30 s on 16 vCPUs (Intel Xeon).", "r²SCAN single point with band energies (18 atoms, 36 k-points, bands at 7 k-points): 17 s on 4 vCPUs (AMD EPYC).", "Together these used 14 vCPU-minutes."]}}